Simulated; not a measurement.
{"formula": "Sr2FeIrO6", "space_group": "C2/m", "property": "Mössbauer parameters", "of": {"nucleus": "193Ir"}, "method": {"name": "r²SCAN", "program": "dft", "known_error": "These runs use the DFT code's usual PAW data, as the ground state did."}, "notes": ["The hyperfine field rests on the calculated magnetic order, leaves out its orbital and dipolar parts, which can be as large, and isn't given as a value. It has hardly been tested at this nucleus, and may be several times off.", "Spin–orbit coupling is left out, which can move the gradients at and beside Ir. In our tests it moved some heavy elements' by next to nothing, and Bi's in Bi₂Se₃ by over half.", "The gradients are those of the magnetic state, whose order, uneven filling of the orbitals or slight distortion can give a site a gradient or an asymmetry that the structure's symmetry forbids.", "The gradient at Ir depends on how its open d shell is filled, which spin–orbit coupling, left out here, can change. In our tests on four salts of Fe with nearly degenerate d orbitals, the splittings were mostly 1.6 to 3 times too large.", "The remaining notes are on the crystal's structure and ground state.", "The magnetic orders were compared without spin–orbit coupling, which is strong on Ir, and can change which is lowest.", "r²SCAN+U can choose the wrong magnetic order, or give one to a crystal that really has none."], "caution": "The crystal's structure or ground state is in some doubt; see the notes after the results.", "structure": {"cell": {"a": 9.629, "b": 5.552, "c": 5.596, "beta": 125.49}, "sites": [["Sr", "4i", 0.2499, 0, 0.7483], ["Fe", "2a", 0, 0, 0], ["Ir", "2d", 0, 0.5, 0.5], ["O", "4i", 0.2526, 0, 0.2074], ["O", "8j", 0.0235, 0.2525, 0.2766]], "relaxed_in": "r²SCAN+U (U = 2.5 eV on Fe)", "starting_structure": "a calculated one from the Materials Project"}, "values": {"sites": {"Ir": {"isomer_shift_mm_per_s": -0.07, "quadrupole_splitting_mm_per_s": 0.06, "contact_hyperfine_field_T": null}}}, "ground_state": {"method": "r²SCAN+U", "program": "dft", "energy_above_hull_meV_per_atom": 0, "magnetic_order": "ferromagnetic"}, "notes_on_the_results": {"notes": ["The parameters are for atoms at rest. Velocities are for the γ ray of 73 keV. They are calculated without the U, on the structure and in the magnetic order that r²SCAN+U gave. The splitting has the sign of eQVzz, for the ground level's tabulated quadrupole moment Q of +751 mb (Stone, IAEA, INDC(NDS)-0833, 2021).", "At Ir, a coarser mesh of k-points changes the quadrupole splitting by 0.02 mm/s.", "So its gradient, in 10²¹ V/m², isn't given as a value: Vzz = +0.40 along b and η = 0.14.", "At Ir the calculation gives a contact hyperfine field of −14.1 T, counted as positive along the crystal's net spin moment.", "By Löwdin's projections in the DFT code, Ir's d orbitals hold 6.75 electrons, and dxy + dx²−y² − (dxz + dyz)/2 − dz² is −0.01, with z along the axis of Vzz. These counts move charge from anions to cations, so they compare only between sites with like neighbours, and to about 0.03 electron. A positive imbalance makes Vzz more positive, but uneven p orbitals, which aren't counted, often outweigh it.", "The isomer shift is against Ir metal, from the density at the nucleus by a straight line that is fitted to the measured shifts of 7 sites. So few sites make the known error itself unsure, and five of them are complex ions, which we calculated in salts of our own choice.", "The remaining notes are on the crystal's structure and ground state.", "The crystal's relaxation began in space group P-1 with 10 atoms in the primitive cell, and ended within 0.03 Å of the higher symmetry of space group C2/m.", "The electrons with a U may settle in several states, and this is the lowest that a search found in this cell.", "The crystal comes out as a metal with its U, which suits insulators: a U favours moments, and an order of charges or orbitals that would open a gap can be missed."]}, "run_times": {"this_property": ["r²SCAN single point with electric field gradients (10 atoms, 15×15×15 k-mesh, spin-polarised): 4.0 min on 16 vCPUs (Intel Xeon).", "r²SCAN single point with electric field gradients on a coarser k-mesh as a check (10 atoms, 12×12×12 k-mesh, spin-polarised): 93 s on 16 vCPUs (Intel Xeon).", "r²SCAN single point (10 atoms, 4×4×4 k-mesh, spin-polarised): 27 s on 4 vCPUs (AMD EPYC).", "r²SCAN single point, 2 runs (10 atoms, 9×9×9 k-mesh, spin-polarised): 49 to 61 s each on 16 vCPUs (AMD EPYC).", "Together these used 2.0 vCPU-hours."]}}